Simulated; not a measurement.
{"formula": "YOS", "space_group": "Cmce", "property": "lattice thermal conductivity", "of": {"temperature_K": 600}, "method": {"name": "the phonons' Boltzmann equation with three-phonon, four-phonon and isotope scattering, and wave-like tunnelling between branches, on forces from r²SCAN", "program": "The DFT code, phono3py 4.13 and FourPhonon 1.3, with our own scripts for the force constants", "known_error": "In our test of r²SCAN near 300 K on 7 crystals with such strongly damped phonons, it was typically a factor of 1.4 from the measured value, and mostly too low."}, "notes": ["The crystal is taken as perfectly ordered, and any mixing of its elements on one kind of site, as in a solid solution, would usually lower the conductivity, and greatly if their masses differ widely.", "The conductivity is a mean over directions, for the perfect lattice as it is at 0 K, whether or not that survives to this temperature.", "The force constants were fitted to the forces in 118 randomly displaced supercells, with Born charges found by perturbation theory with r²SCAN.", "The strongest bonds set the cubic forces' share, which says little of a loosely held atom.", "The carriers' medians are weighted by the heat that each mode carries, and that of the free path needn't be the product of the other two. These medians follow whichever modes still carry the heat, so more scattering can raise them.", "The carriers' speed along a direction is only its part that way, and the figures that name no direction are of the mean.", "Branches are counted from the lowest at each wavevector.", "The phonons' mesh has 810 wavevectors, and a listed mode's share of the heat is that of all its equivalent wavevectors together. The modes nearest Γ also stand for the longer waves that the mesh misses, so their shares, and those of the lowest frequencies, depend on the mesh.", "Tunnelling between branches is in the conductivity, and is left out of the shares of the heat and of the medians.", "Wavevectors q are in the reciprocal axes of the conventional cell.", "The remaining notes are on the crystal's structure and ground state.", "The gap in r²SCAN is typically 20 to 30% too narrow, by our tests."], "caution": "Some of these results are doubtful; see the notes after them.", "values": {"conductivity_W_per_m_K": 3.4, "conductivity_by_axis_W_per_m_K": {"a": 1.9, "b": 4.3, "c": 4.0}, "isotopically_pure_conductivity_W_per_m_K": 3.4, "conductivity_in_100_nm_grains_W_per_m_K": 3.0, "conductivity_by_axis_within_one_100_nm_grain_W_per_m_K": {"a": 1.4, "b": 3.9, "c": 3.6}, "frequency_below_which_heat_is_carried_in_100_nm_grains_cm-1": {"50%": 113, "90%": 408}, "percent_of_heat_by_the_lowest_three_branches_in_100_nm_grains": 51, "lattice_thermal_diffusivity_mm2_per_s": 1.4, "isochoric_heat_capacity_MJ_per_m3_K": 2.38, "heat_carriers": {"median_free_path_nm": 4.2, "median_speed_km_per_s": 3.4, "median_lifetime_ps": 1.4, "percent_of_heat_capacity_that_carries_half_the_heat": 3.8}, "heat_carriers_along_the_best_direction": {"median_speed_km_per_s": 2.8, "median_lifetime_ps": 1.1, "percent_of_heat_capacity_that_carries_half_the_heat": 3.4}, "heat_carriers_along_the_worst_direction": {"median_speed_km_per_s": 3.0, "median_lifetime_ps": 5.0, "percent_of_heat_capacity_that_carries_half_the_heat": 0.18}, "frequency_below_which_heat_is_carried_cm-1": {"50%": 98, "90%": 394}, "percent_of_heat_by_frequency_cm-1": {"0 to 50": 21, "50 to 100": 31, "100 to 150": 19, "150 to 200": 8, "200 to 250": 4, "250 to 300": 0, "300 to 350": 2, "350 to 400": 4, "400 to 450": 5, "over 450": 4}, "percent_of_heat_by_branch": {"1": 14, "2": 21, "3": 22, "4": 3, "5": 3, "6": 5, "7 to 36": 32}, "modes_that_carry_the_most_heat": [{"branch": 3, "at": "q = (1/5, 0, 0)", "equivalent_wavevectors": 2, "frequency_cm-1": 33, "speed_km_per_s": 6.1, "lifetime_ps": 38, "percent_of_heat": 3.8}, {"branch": 3, "at": "q = (0, 0, 1/9)", "equivalent_wavevectors": 2, "frequency_cm-1": 44, "speed_km_per_s": 6.5, "lifetime_ps": 14, "percent_of_heat": 2.1}, {"branch": 3, "at": "q = (0, 1/9, 0)", "equivalent_wavevectors": 2, "frequency_cm-1": 44, "speed_km_per_s": 6.6, "lifetime_ps": 14, "percent_of_heat": 2.1}, {"branch": 1, "at": "q = (1/5, 1/9, 0)", "equivalent_wavevectors": 4, "frequency_cm-1": 31, "speed_km_per_s": 3.9, "lifetime_ps": 18, "percent_of_heat": 1.5}, {"branch": 3, "at": "q = (0, 1/9, 1/9)", "equivalent_wavevectors": 4, "frequency_cm-1": 65, "speed_km_per_s": 6.7, "lifetime_ps": 5.3, "percent_of_heat": 1.4}, {"branch": 1, "at": "q = (1/5, 0, 1/9)", "equivalent_wavevectors": 4, "frequency_cm-1": 31, "speed_km_per_s": 3.9, "lifetime_ps": 16, "percent_of_heat": 1.4}, {"branch": 3, "at": "q = (1/5, 1/9, 1/9)", "equivalent_wavevectors": 8, "frequency_cm-1": 68, "speed_km_per_s": 6.2, "lifetime_ps": 3.3, "percent_of_heat": 1.3}, {"branch": 2, "at": "q = (2/5, 1/9, 1/9)", "equivalent_wavevectors": 8, "frequency_cm-1": 54, "speed_km_per_s": 3.5, "lifetime_ps": 12, "percent_of_heat": 1.2}], "heat_capacity_weighted_anharmonic_linewidth_percent_of_frequency": 4.2, "cubic_forces_at_classical_thermal_displacements_percent_of_harmonic": 22, "four_phonon_percent_of_heat_carrying_phonons_scattering": 11, "tunnelling_percent_of_conductivity": 13}, "structure": {"cell": {"a": 12.416, "b": 5.668, "c": 5.659}, "sites": [["Y", "8d", 0.1644, 0, 0], ["O", "8e", 0.25, 0.2421, 0.25], ["S", "8f", 0, 0.1301, 0.6307]], "relaxed_in": "r²SCAN", "starting_structure": "a calculated one from the Alexandria database"}, "ground_state": {"method": "r²SCAN", "program": "dft", "energy_above_hull_meV_per_atom": 38, "magnetic_order": "none"}, "notes_on_the_results": {"notes": ["The conductivity would be 12% higher without four-phonon scattering, and unchanged in the relaxation-time approximation.", "Our own correction for the longest sound waves, which phono3py's mesh samples poorly, gives 7% of the conductivity.", "The grains' walls are taken to scatter every phonon. The conductivity in grains includes 0.44 W/(m K) of tunnelling, which was calculated again with the walls' scattering added to the modes' widths. The values by axis within one grain include tunnelling.", "Tunnelling isn't calculated again for the mean values without four-phonon scattering and with one isotope of each element, but is held at 0.44 W/(m K).", "By the fitted force constants, the lowest optical mode at Γ is 122 cm⁻¹, moving the atoms mostly along c, with 77% of its kinetic energy on S and 19% on Y; and the lowest mode of the waves that double the cell, at the zone-boundary point q = (1, 0, 0), is 55 cm⁻¹, moving the atoms mostly along c, with 84% of its kinetic energy on Y and 15% on O. A mode can be low because its atoms are heavy, so these shares needn't show which atom is held most loosely.", "At 600 K its phonons are strongly damped. Heat then also shifts their frequencies, which is left out, and can change the value by a third or more.", "A separate calculation of its harmonic spectrum, by frozen waves, found no imaginary mode at its own wavevectors."]}, "run_times": {"this_property": ["Drawing of randomly displaced supercells: 2 s on 4 vCPUs (AMD EPYC).", "r²SCAN single point, 96 runs: from 7 s (48 atoms, 2×2×2 k-mesh) to 18 s (60 atoms, 18 k-points) on 16 vCPUs (AMD EPYC), summing to 16 min.", "r²SCAN single point, 26 runs: from 14 s (36 atoms, 2×2×2 k-mesh) to 22 s (36 atoms, 12 k-points) on 4 vCPUs (AMD EPYC), summing to 8.0 min.", "r²SCAN DFPT permittivity and Born charges with their ground state (12 atoms, 96 k-points, further k-points of its own for the field's response): 22 s on 16 vCPUs (AMD EPYC).", "phono3py and FourPhonon, phonon Boltzmann transport with three-phonon scattering and randomly sampled four-phonon processes, after a fit of force constants to given forces (12 atoms, 810 three-phonon q-points): 4.9 min on 16 vCPUs (AMD EPYC).", "Together these used 6.2 vCPU-hours."]}}